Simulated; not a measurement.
{"material": "amorphous Hf₆₅Nb₃₅ oxide", "nominal_atomic_percent": {"Hf": 20.47, "Nb": 11.02, "O": 68.5}, "how_its_cells_were_made": "The learned potential PET-MAD-S 1.6 cooled 6 melts of about 100 atoms (starting temperature 4000 to 4500 K) at 89 to 98 K/ps, with its pressure corrected to DFT's, to 45% of their starting temperature, and then to 300 K in a few ps. VASP, in r²SCAN+rVV10 without spin, then relaxed each glass's atoms and volume at 0 K. Springs kept the hot anions from pairing. So fast a quench leaves more disorder than a real glass has, and the composition may really crystallise or unmix.", "cell": "Number 3 of 6. One cell's values scatter about the glass's.", "atoms_in_the_cell": {"Hf": 20, "Nb": 12, "O": 70}, "structure": {"method": "A learned potential's quench, last relaxed in r²SCAN+rVV10 by our DFT code.", "cubic_cell_side_angstrom": 10.761, "positions_angstrom": {"Hf": [[8.56, 1.41, 4.73], [5.65, 7.88, 8.3], [0.32, 9.63, 6.06], [0.64, 2.3, 6.02], [0.11, 6.67, 10.66], [0.22, 9.88, 9.94], [0.46, 3.95, 8.57], [3.83, 5.31, 8.3], [8.03, 4.52, 1.23], [8.27, 0.63, 1.72], [7.78, 7.8, 0.33], [3.08, 0.78, 0.63], [5.81, 2.83, 10.29], [8.76, 5.01, 4.78], [2.92, 4.16, 0.56], [5.4, 2.19, 2.7], [1.62, 6.13, 2.9], [3.71, 7.8, 4.95], [0.9, 6.24, 6.0], [5.83, 10.51, 6.43]], "Nb": [[8.42, 7.73, 6.8], [10.54, 2.56, 1.39], [5.93, 10.38, 10.32], [8.8, 8.74, 3.78], [5.4, 3.06, 5.94], [3.13, 0.7, 4.56], [0.93, 9.2, 2.6], [7.38, 4.5, 8.02], [2.45, 8.14, 8.14], [2.93, 0.93, 8.08], [5.53, 5.52, 2.74], [9.15, 1.64, 9.32]], "O": [[8.86, 3.41, 8.27], [4.52, 4.38, 10.0], [5.22, 6.9, 3.91], [5.21, 3.87, 3.95], [6.05, 10.08, 8.4], [10.47, 5.67, 9.04], [9.96, 0.7, 0.28], [9.89, 1.49, 2.79], [9.88, 9.76, 2.36], [1.96, 0.41, 6.37], [10.34, 0.67, 5.36], [4.28, 9.81, 5.17], [10.54, 2.96, 10.19], [8.01, 7.98, 2.32], [6.01, 3.18, 8.0], [2.22, 2.57, 7.71], [2.06, 6.22, 7.67], [4.5, 1.3, 6.93], [7.8, 7.63, 8.59], [9.92, 4.14, 2.08], [8.48, 2.52, 0.74], [1.89, 0.6, 9.69], [2.19, 4.45, 9.46], [7.23, 4.36, 9.98], [7.61, 9.89, 0.48], [7.06, 3.99, 5.87], [7.56, 5.03, 3.23], [5.9, 5.87, 8.1], [10.6, 1.95, 7.82], [8.96, 6.12, 0.46], [8.31, 7.13, 4.84], [1.68, 10.31, 4.02], [10.69, 8.48, 4.33], [4.18, 7.35, 6.84], [0.9, 9.52, 8.03], [7.16, 1.17, 6.12], [10.35, 7.62, 6.83], [1.46, 8.05, 9.88], [6.42, 6.25, 1.26], [7.85, 10.4, 3.67], [7.26, 1.39, 9.5], [4.13, 2.55, 0.99], [2.5, 6.05, 4.79], [8.5, 5.69, 6.79], [5.03, 1.52, 4.64], [10.7, 5.69, 4.23], [2.51, 7.97, 3.15], [6.21, 1.09, 1.03], [6.55, 8.54, 6.46], [1.7, 2.52, 1.22], [7.36, 1.99, 3.18], [4.4, 1.24, 9.63], [9.73, 8.42, 10.52], [0.42, 7.45, 1.92], [3.65, 0.78, 2.71], [3.58, 9.65, 8.04], [9.46, 10.66, 8.77], [1.31, 5.33, 1.03], [4.13, 4.21, 6.52], [3.62, 5.32, 2.15], [2.25, 2.33, 4.7], [6.11, 3.74, 1.48], [9.57, 3.12, 5.07], [8.92, 9.42, 5.91], [1.5, 10.16, 1.1], [1.94, 8.27, 6.09], [0.55, 4.33, 6.55], [4.35, 10.02, 0.47], [5.99, 8.37, 10.27], [3.85, 7.16, 9.23]]}}, "density": {"method": "The volume that VASP's r²SCAN+rVV10 gave after the learned potential's quench.", "known_error": "It was 4% from the measured density (root mean square) in 45 oxide glasses and dense films.", "g_per_cm3": 7.74}, "thermal_conductivity": {"method": "Calculated by the harmonic theory of Allen and Feldman, in r²SCAN+rVV10 without spin, by our plane-wave PAW DFT code. That relaxed the cell's atoms again at its volume, to 0.003 eV/Å, and found its force constants by perturbation theory, at 500 eV and Γ. They were interpolated to 4×4×4 wavevectors, with the long-ranged forces of the Born charges. A mode's diffusivity sums its couplings to the others by the heat flux, and we gave that sum's delta function a Gaussian's standard deviation of 1.2 meV, which is four spacings of the lower half of the modes. The modes have Bose–Einstein statistics, and the structure is frozen at every temperature. Anharmonicity, the long free paths of sound waves, any electrons' heat and a film's interfaces are left out.", "known_error": "It usually reads low, and it failed its check on films. For about 55 bulk oxide glasses at room temperature, it gave a median 0.8 of the measured value, and 0.65 to 1.1 for eight in ten. About a quarter of those were measured as diffusivities, which we multiplied by our own heat capacities. For 19 oxide and nitride films the median was 0.8 too, but that range was 0.5 to 1.6, and it predicted the changes between one laboratory's films no better than assuming none. In–Zn and In–Ga–Zn oxides read 0.45 to 0.75, and no oxide of Hf or Zr could be checked. Other temperatures are nearly unchecked, and the cold values can be much lower still, as Si₃N₄'s was at 100 K.", "at_300_k_w_per_m_k": 0.856, "along_x_y_and_z_at_300_k_w_per_m_k": [0.871, 0.86, 0.836], "by_temperature_w_per_m_k": {"100 K": 0.394, "150 K": 0.56, "200 K": 0.69, "250 K": 0.786, "300 K": 0.856, "400 K": 0.944, "500 K": 0.994, "600 K": 1.02}}, "dielectric_response": {"method": "Perturbation theory in r²SCAN+rVV10 by our DFT code, on a shifted 2×2×2 mesh, with the ions' part from the harmonic modes at Γ. One soft mode can dominate that part in a cell.", "known_error": "These weren't themselves checked against measurements. In 356 oxide cells both constants were a median 2% above those of a method in VASP, whose static constant erred by about 25% against measured oxides. That one was 1.6 to 1.8 times too high for five of nine films with much La or Zr, and only 0.4 to 0.6 of the four highest measured constants, those of Nb₂O₅, SrTa₂O₆, LaLuO₃ and a bismuth borate.", "electronic_dielectric_constant": 4.77, "static_dielectric_constant": 25.2, "mean_born_charges_e": {"Hf": 5.26, "Nb": 5.96, "O": -2.52}}, "run_times": ["r²SCAN+rVV10 relaxation, perturbation theory with a field and Allen–Feldman sums in our DFT code (102 atoms): 779 s on 16 vCPUs (AMD EPYC)."]}